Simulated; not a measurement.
{"formula": "HfTe2", "space_group": "P-3m1", "property": "relaxed structure and ground state", "method": {"name": "revPBE", "program": "dft", "in_general": "The crystal is relaxed with density functional theory in a plane-wave PAW code, using revPBE, a GGA functional, with spin. DFT starts from a learned potential's guess (PET-MAD or PET-OMat) where that lies near the starting structure, and from the starting structure too where the guess goes far. A few collinear magnetic orders are tried wherever a moment survives, and the relaxation keeps the starting symmetry unless such an order lowers it. All this is at 0 K, for perfectly ordered crystals, without zero-point energy, spin–orbit coupling, a Hubbard U or long-range dispersion forces."}, "caution": "Some of these results are doubtful; see the notes after them.", "values": {"volume_Å3_per_atom": 46.7, "density_g_per_cm3": 5.14, "formation_energy_eV_per_atom": -0.86, "band_gap_eV": 0.0, "magnetic_order": "none"}, "structure": {"cell": {"a": 4.03, "c": 9.962}, "sites": [["Hf", "1a", 0, 0, 0], ["Te", "2d", "1/3", "2/3", 0.1769]], "relaxed_in": "revPBE", "starting_structure": "a calculated one from the Materials Project", "before_relaxation": {"space_group": "P-3m1", "cell": {"a": 3.992, "c": 7.032}, "sites": [["Hf", "1a", 0, 0, 0], ["Te", "2d", "1/3", "2/3", 0.2473]]}}, "notes_on_the_results": {"notes": ["Relaxed HfTe₂: space group P-3m1, 3 atoms in the primitive cell, 46.70 Å³ per atom, 5.14 g/cm³", "Neighbours: Hf has 6 Te at 2.92 Å [HfTe₆ octahedron]. Te has 3 Hf at 2.92 Å.", "The strongest bonds, judged by their lengths, form layers, and the shortest contact between those is Te–Te at 6.84 Å.", "DFT ends in this structure from a learned potential's guess, which lay near the starting structure.", "Formation energy: −0.860 eV per atom, from hcp Hf (space group P6_3/mmc) and trigonal Te (space group P3_121).", "Magnetism: no moments. No lower state came from starting with parallel spins.", "Band gap (revPBE): none, as the valence and conduction bands overlap, by at least 0.13 eV. The density of states at the Fermi level, averaged over about 0.1 eV, is 0.22 per eV per atom."], "on_the_method": {"caveats": ["Its layers, chains or molecules are all but unbound in this functional, so its volume probably depends on where the relaxation stopped."]}}, "run_times": {"this_calculation": ["revPBE single point, 4 runs (3 atoms): from 4 s (243 k-points, light settings) to 7 s (144 k-points, spin-polarised) on 4 vCPUs (AMD EPYC), summing to 21 s.", "revPBE relaxation, 2 runs (3 atoms): 7 s (243 k-points, 6 steps) and 24 s (450 k-points, 17 steps) on 4 vCPUs (AMD EPYC).", "revPBE relaxation (3 atoms, 2,023 k-points, 6 steps): 60 s on 16 vCPUs (Intel Xeon).", "revPBE single point with band energies, 3 runs (3 atoms, 400 k-points): from 4 s (bands at 19 k-points) to 10 s (bands at 639 k-points) on 4 vCPUs (AMD EPYC), summing to 22 s.", "Together these used 21 vCPU-minutes."]}}